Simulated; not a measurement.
{"formula": "C4H8F2O6Pb2S2", "space_group": "C2/c", "property": "refractive index and optical absorption", "method": {"name": "r²SCAN+rVV10 by independent particles, moved to HSE06's gap, without excitons, local fields, phonons or spin–orbit coupling", "program": "dft", "known_error": "In our tests on 54 crystals with direct gaps over 1.2 eV, it missed the refractive index measured below the gap by 3% on average, while Abbe numbers were about a quarter too high, and absorption near the edge was often only half the measured."}, "notes": ["The onsets share the error of HSE06's gap. In our tests on ten halides of Tl or Pb, HSE06 without spin–orbit coupling missed the measured gap by 0.3 eV on average, either way.", "In our tests on five halides of Tl or Pb, HSE06's gap with the coupling was 0.4 to 1.0 eV narrower than the measured one.", "Coordinates of k are in the reciprocal axes of the conventional cell.", "The remaining notes are on the crystal's structure and ground state.", "The gap in r²SCAN+rVV10 is typically 20 to 30% too narrow, by our tests.", "With spin–orbit coupling a gap in r²SCAN+rVV10 is usually too narrow, so it needn't be nearer the real one than the gap without."], "caution": "Some of these results are doubtful; see the notes after them.", "values": {"refractive_index_at_long_wavelengths": 1.75, "electronic_permittivity": 3.06, "refractive_index_at_589_nm": 1.77, "refractive_index_at_589_nm_by_polarisation": {"along b": 1.77, "nearly perpendicular to the ab plane": 1.77, "at 3° from a": 1.78}, "birefringence_at_long_wavelengths": 0.012, "birefringence_at_589_nm": 0.012, "abbe_number": 45, "onset_of_direct_absorption_at_1_per_μm_eV": 5.92, "onset_above_band_gap_eV": 0.01, "onset_of_direct_absorption_at_10_per_μm_eV": 5.95, "direct_absorption_at_589_nm_per_μm": 0, "efficiency_of_an_ideal_solar_cell_0.5_μm_thick_by_direct_absorption_percent": 0.0}, "structure": {"cell": {"a": 26.569, "b": 4.567, "c": 8.714, "beta": 97.57}, "sites": [["Pb", "8f", 0.2041, 0.0159, 0.3571], ["H", "8f", 0.0256, 0.2754, 0.1153], ["H", "8f", 0.0292, 0.2759, 0.9152], ["H", "8f", 0.0698, 0.234, 0.6414], ["H", "8f", 0.0731, 0.2336, 0.4389], ["C", "8f", 0.0251, 0.4181, 0.0141], ["C", "8f", 0.0701, 0.3728, 0.5394], ["O", "8f", 0.1249, 0.2482, 0.2082], ["O", "8f", 0.1297, 0.2535, 0.9313], ["O", "8f", 0.1699, 0.3555, 0.5951], ["S", "8f", 0.1281, 0.431, 0.0714], ["F", "8f", 0.2481, 0.4623, 0.8759]], "relaxed_in": "r²SCAN+rVV10", "starting_structure": "a measured one from the Crystallography Open Database"}, "ground_state": {"method": "r²SCAN+rVV10", "program": "dft", "energy_above_hull_meV_per_atom": 115, "magnetic_order": "none"}, "notes_on_the_results": {"notes": ["Every transition is moved up by 0.91 eV, which makes the least direct gap 5.92 eV, as in HSE06. That is also its band gap, to within 0.02 eV.", "The transition across r²SCAN+rVV10's least direct gap, at the zone-boundary point k = (0.5, 0.5, 0), is allowed: its Kane energy 2|p|²/m is 1.59 eV, as a mean over polarisations. Several states lie at each end, and the Kane energy is summed over those at one end.", "The polarisations' onsets lie close together: their spread, from where one reaches 1 per μm to where all do, is 0.02 eV.", "Up to 13 eV, the mean ε₂, smoothed, has peaks of 2.3 at 6.9 eV, 4.1 at 8.5 eV and 3.7 at 10.4 eV.", "Spin–orbit coupling, which is left out, narrows the least direct gap by 0.55 eV, and may move the onsets by as much."]}, "run_times": {"this_property": ["HSE06 single point with band energies (48 atoms, 15 k-points, bands at 4 k-points): 50 s on 16 vCPUs (AMD EPYC).", "r²SCAN+rVV10 single point with independent-particle optics, 2 runs (48 atoms, 36 k-points): 25 s (1 k-point for the optics, 81 empty bands) and 5.8 min (123 empty bands) on 16 vCPUs (AMD EPYC).", "Together these used 1.9 vCPU-hours."]}}